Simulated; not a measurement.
{"formula": "AuSn5Se4", "space_group": "I4/mmm", "property": "Bader charges", "method": {"name": "r²SCAN+rVV10, with Bader's analysis of the density", "program": "our DFT code", "known_error": "In our tests on over 100 crystals, our DFT code's and VASP's mean charges of an element differed by 0.01 e in the median, and by about 0.3 e at most, in perchlorates, where our DFT code's match a calculation with all the electrons."}, "notes": ["Sites are numbered by element in the order of the structure's list, and are given only where an element's atoms differ by 0.05 e or more.", "A Bader charge is not an oxidation state: in a salt it's usually smaller, and in an alloy it also counts how the atoms share the space.", "Our own script averages the atoms' charges, and gives any maximum of the density on a bond between two like atoms of a non-metal or metalloid to those atoms.", "Electrons between the atoms, as in an electride, count as an atom's unless the density has a maximum there.", "The values leave out spin–orbit coupling."], "values": {"mean_charges_e": {"Au": -0.79, "Sn": 0.88, "Se": -0.9}, "charges_of_unlike_sites_e": {"Sn1": 0.74, "Sn2": 0.91, "Sn3": 0.91}, "mean_basin_volumes_Å3": {"Au": 27.7, "Sn": 22.7, "Se": 28.7}}, "structure": {"cell": {"a": 4.171, "c": 29.447}, "sites": [["Au", "2a", 0, 0, 0], ["Sn", "2b", 0, 0, 0.5], ["Sn", "4e", 0, 0, 0.0952], ["Sn", "4e", 0, 0, 0.2999], ["Se", "4e", 0, 0, 0.196], ["Se", "4e", 0, 0, 0.3983]], "relaxed_in": "r²SCAN+rVV10", "starting_structure": "a calculated one from the Alexandria database"}, "ground_state": {"method": "r²SCAN+rVV10", "program": "our DFT code", "energy_above_hull_meV_per_atom": 57, "magnetic_order": "none"}, "run_times": {"this_property": ["Our DFT code, r²SCAN+rVV10 single point with Bader charges (10 atoms, 400 k-points): 32 s on 4 vCPUs (AMD EPYC)."]}}